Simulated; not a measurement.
{"formula": "NiP4O11", "space_group": "P2_1/c", "property": "magnetic ground state among collinear orders", "method": {"name": "r²SCAN+U (U = 2.4 eV on Ni)", "program": "dft", "known_error": "On oxides and halides with a U in our tests, it told rightly whether a magnet has a net moment or is an antiferromagnet in 158 of 184, missed measured ordered moments by 0.3 μB on average, and gave an order to 10 of 11 that really have none. Its competing phases and elements may have used any of our builds. Put on one zero, their energies agreed within 0.13 meV per atom in nine of ten, but about one magnetic run in fifty ended in another state."}, "notes": ["The moments are spins alone, and a site's is that within a sphere whose radius is about 0.4 of its atom's shortest bond.", "A crystal with this formula and space group has been made, but this one began from another, predicted structure, and needn't have the same arrangement of atoms.", "In our tests on oxides of divalent Mn or Ni, the gap in r²SCAN with a U was mostly too narrow, by up to 1.8 eV."], "caution": "Some of these results are doubtful; see the notes after them.", "structure": {"cell": {"a": 5.301, "b": 22.273, "c": 7.4, "beta": 110.57}, "sites": [["Ni", "4e", 0.0048, 0.1145, 0.3694], ["P", "4e", 0.3041, 0.0718, 0.8084], ["P", "4e", 0.3191, 0.6782, 0.5524], ["P", "4e", 0.3906, 0.6952, 0.9683], ["P", "4e", 0.3989, 0.036, 0.2066], ["O", "4e", 0.0664, 0.0759, 0.6333], ["O", "4e", 0.0802, 0.6549, 0.3999], ["O", "4e", 0.1812, 0.6838, 0.0525], ["O", "4e", 0.2124, 0.0451, 0.311], ["O", "4e", 0.2262, 0.0452, 0.9767], ["O", "4e", 0.2469, 0.6936, 0.7341], ["O", "4e", 0.3415, 0.5669, 0.2513], ["O", "4e", 0.3556, 0.1618, 0.4801], ["O", "4e", 0.4276, 0.1356, 0.8812], ["O", "4e", 0.4471, 0.5364, 0.7049], ["O", "4e", 0.4621, 0.7337, 0.4999]], "relaxed_in": "r²SCAN+U (U = 2.4 eV on Ni)", "starting_structure": "a calculated one from the Materials Project"}, "values": {"magnetic_order": "ferromagnetic", "kind_of_order_is_decided_in_this_method": false, "net_moment_μB_per_formula_unit": 2.0, "magnetisation_T": 0.11, "site_moments_μB": {"Ni": 1.76}, "list_of_orders": [{"order": "spins opposed in none of the Ni–Ni pairs at 5.30 Å, all at 5.46 Å and 2/3 at 7.08 Å", "energy_meV_per_magnetic_atom": -0.2}, {"order": "spins opposed in none of the Ni–Ni pairs at 5.30 Å, none at 5.46 Å and 1/3 at 7.08 Å", "energy_meV_per_magnetic_atom": -0.2}, {"order": "spins opposed in all of the Ni–Ni pairs at 5.30 Å, all at 5.46 Å and none at 7.08 Å", "energy_meV_per_magnetic_atom": -0.1}, {"order": "spins opposed in all of the Ni–Ni pairs at 5.30 Å, all at 5.46 Å and 2/3 at 7.08 Å", "energy_meV_per_magnetic_atom": -0.1}, {"order": "parallel spins", "energy_meV_per_magnetic_atom": 0}]}, "ground_state": {"method": "r²SCAN+U", "program": "dft", "energy_above_hull_meV_per_atom": 0}, "notes_on_the_results": {"notes": ["By their coarse meshes of k-points, the list's energies can be several meV off.", "The lowest orders that were compared lie within 1 meV per magnetic atom of each other, so in this method the crystal would order only below about 10 K, if at all, unless other pairs of spins couple more strongly.", "The magnetic order is undecided, since the lowest states are too close to rank with confidence. One of them has opposed spins and no net moment, and the values are for another.", "This is the lowest state found from 15 collinear starts. The list's distances and energies, per Ni, are from rougher runs with fewer k-points, on the structure relaxed from parallel spins. The differences below zero are too small for those runs to tell, and the lowest had no final run. In the rougher runs, an opposed order at −0.1 meV per Ni has a gap in r²SCAN+U that is 0.20 eV wider than parallel spins'. The list leaves out further states, from −0.1 up."]}}